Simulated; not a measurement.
{"formula": "NaCaHgBi", "space_group": "F-43m", "property": "band gap", "method": {"name": "HSE06, without phonons or spin–orbit coupling, but for the values that name the coupling", "program": "dft", "known_error": "In our tests on 27 semiconductors to which it gave under 1 eV, HSE06 missed the measured gap by 0.2 eV on average."}, "notes": ["The change that spin–orbit coupling makes to the gap is from HSE06 made self-consistent with it.", "In our tests on 16 gaps under 4 eV, HSE06 with the coupling was 0.2 eV narrower than measured on average, and it can be 1 eV narrower in an ionic crystal.", "The remaining notes are on the crystal's structure and ground state.", "The ground state's two gaps alone don't show whether spin–orbit coupling has inverted the bands."], "caution": "Some of these results are doubtful; see the notes after them.", "structure": {"cell": {"a": 7.599}, "sites": [["Na", "4a", 0, 0, 0], ["Ca", "4b", 0.5, 0.5, 0.5], ["Hg", "4c", 0.25, 0.25, 0.25], ["Bi", "4d", 0.75, 0.75, 0.75]], "relaxed_in": "r²SCAN+rVV10", "starting_structure": "a calculated one from the Alexandria database"}, "values": {"band_gap_eV": 0.31, "gap_type": "direct", "valence_top_at": "L", "conduction_bottom_at": "L", "least_direct_gap_eV": 0.31, "band_gap_with_spin_orbit_eV": 0.0}, "ground_state": {"method": "r²SCAN+rVV10", "program": "dft", "energy_above_hull_meV_per_atom": 0, "band_gap_eV": 0.4, "band_gap_with_spin_orbit_eV": 0.07, "magnetic_order": "none"}, "notes_on_the_results": {"notes": ["With the coupling, any gap is under 0.05 eV."]}, "run_times": {"this_property": ["HSE06 single point with band energies (4 atoms, 5×5×5 k-mesh, bands at 3 k-points): 17 s on 16 vCPUs (Intel Xeon).", "HSE06+SOC single point with band energies (4 atoms, 5×5×5 k-mesh, bands at 1 k-point): 29 s on 16 vCPUs (AMD EPYC).", "Together these used 12 vCPU-minutes."]}}